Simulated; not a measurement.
{"formula": "Sr2ZnBiP", "space_group": "P2_1/m", "property": "point defect", "of": {"defect": "Sr vacancy", "site": ["Sr", "2e", 0.1946, 0.25, 0.3932]}, "method": {"name": "r²SCAN+rVV10 supercell at one k-point, searched from several starting structures in PBEsol, corrected for its size, and set against HSE06's band edges", "program": "VASP 6.6.1, with our DFT code for the band edges and the permittivity, and pydefect 0.10.1 for the correction"}, "notes": ["Charges from +4 to −2 were calculated, in a supercell of 50 atoms whose images lie 11.2 Å apart. There, at one mean-value k-point, away from Γ, VASP relaxed 29 defect structures with PBEsol, and then, with r²SCAN+rVV10, the best at each charge that the defect held. A relaxation stops, often at its first step in the second functional, once it is predicted to gain under 4 meV more in the first or 8 meV in the second, and that gain is counted. One that runs out of steps may have up to 50 meV left. The size correction (after Kumagai and Oba) uses a static permittivity of 13 to 20 by axis. Of two sites it is on the one that is lowest at a charge of −2, by 0.26 eV in PBEsol. Its other charges were started only there, and on another site its levels may differ.", "At a charge of 0 or above, the vacancy's holes can bond the anions around it in many ways. So further starting structures brought those anions together, or moved one towards the empty site. The most promising new structures, if any, were also relaxed in r²SCAN+rVV10, and count where it finds them clearly lower. A still lower one isn't ruled out.", "Only the nearest neighbours are listed, so longer bonds may be left out.", "The remaining notes are on the crystal's structure and ground state.", "Without spin–orbit coupling, the gap in r²SCAN+rVV10 of a compound of Pb, Bi or Po can be far wider than the real one, as it is in PbTe and Bi₂Te₃.", "With spin–orbit coupling a gap in r²SCAN+rVV10 is usually too narrow, so it needn't be nearer the real one than the gap without."], "caution": "Some of these results are doubtful; see the notes after them.", "values": {"host_band_gap_eV": 0.84, "stable_charges": [0, -1, -2], "transition_levels": [{"charges": "0/-1", "above_valence_band_eV": 0.01, "below_conduction_band_eV": 0.83, "kind": "shallow acceptor"}, {"charges": "-1/-2", "above_valence_band_eV": 0.03, "below_conduction_band_eV": 0.81, "kind": "shallow acceptor"}], "formation_energy_with_fermi_level_at_valence_band_top_eV": {"0": 2.89, "-1": 2.89, "-2": 2.92}, "formation_energy_with_fermi_level_in_mid_gap_eV": 2.09, "growth_for_these_energies": {"favours_the_defect": "most", "chemical_potentials_from_elements_at_0_K_eV": {"Sr": -1.53}, "in_equilibrium_with": ["solid Sr₄Zn₅₁ from the Materials Project", "solid Sr₂ZnP₂ from Alexandria", "solid SrZn₂P₂ from the Materials Project"]}}, "structure": {"cell": {"a": 7.585, "b": 4.484, "c": 9.378, "beta": 106.74}, "sites": [["Sr", "2e", 0.1946, 0.25, 0.3932], ["Sr", "2e", 0.2259, 0.25, 0.9733], ["Zn", "2e", 0.5191, 0.25, 0.74], ["Bi", "2e", 0.6938, 0.25, 0.3014], ["P", "2e", 0.8286, 0.25, 0.8235]], "relaxed_in": "r²SCAN+rVV10", "starting_structure": "a calculated one from the Alexandria database"}, "ground_state": {"method": "r²SCAN+rVV10", "program": "our DFT code", "energy_above_hull_meV_per_atom": 3, "magnetic_order": "none"}, "notes_on_the_results": {"notes": ["Aligned by the mean electrostatic potential, HSE06's valence-band top lies 0.18 eV below r²SCAN+rVV10's, and its conduction-band bottom 0.12 eV above r²SCAN+rVV10's, whose gap is 0.54 eV with the supercell's settings. These values leave out spin–orbit coupling, which narrows the ground state's gap by 0.14 eV. Unless it is said below, a deep level stays put while those edges move, so its depth changes by that edge's shift.", "The level (0/−1) is shallow: no deeper state of its hole was found by a search that began in PBEsol, and a hydrogen-like model with a calculated band mass of 0.16 free-electron masses binds it by under 0.01 eV. The level (−1/−2) is shallow: no deeper state of its hole was found by a search that began in PBEsol, and a hydrogen-like model with a calculated band mass of 0.16 free-electron masses binds it by roughly 0.03 eV.", "At a charge of −2, its 2 nearest P (at first 3.00 Å away) move about 0.1 Å outwards, its 3 nearest Zn (at first 3.47 to 3.59 Å away) move about 0.05 Å inwards, and its 3 nearest Bi (at first 3.54 to 3.64 Å away) move about 0.05 Å outwards.", "At a charge of 0 it or the atoms near it can rearrange, but the best such structure that was found misses being stable by 0.46 eV where it comes nearest: one P atom nearby moves 1.2 Å towards the site, and then has 1 P at 2.27 Å and 1 Zn at 2.30 Å, while one other P atom moves 1.2 Å towards the site.", "These energies put the crystal 3 meV per atom above its competing phases of other formulas, which is within the functional's error, so it is taken as level with them, which narrows the chemical potentials' range or fixes them.", "With the Fermi level at the valence-band top, the formation energy is 4.91 eV at a charge of +4, 4.18 eV at +3, 3.68 eV at +2 and 3.68 eV at +1. By these runs those charges are never stable, and in a larger cell the defect may not keep them."], "on_the_method": {"known_error": "This sort of defect wasn't checked systematically, but donors' levels deeper than 0.1 eV were 0.4 eV from measured ones on average, and anion vacancies' 0.6 eV; formation energies were 0.5 eV off for Schottky and Frenkel pairs, nearly all in halides, and a like calculation of neutral oxygen vacancies was 0.8 eV off."}}, "run_times": {"this_property": ["Our DFT code, r²SCAN single point, 2 runs (10 atoms): 10 s (36 k-points) and 22 s (120 k-points) on 4 vCPUs (AMD EPYC).", "Our DFT code, r²SCAN single point with band energies (10 atoms, 72 k-points, bands at 134 k-points): 13 s on 16 vCPUs (AMD EPYC).", "Our DFT code, r²SCAN single point with band energies, 2 runs (10 atoms, 72 k-points): 16 s (bands at 16 k-points) and 16 s (bands at 15 k-points) on 4 vCPUs (AMD EPYC).", "Our DFT code, HSE06 single point with band energies (10 atoms, 50 k-points, bands at 1 k-point): 1.7 min on 16 vCPUs (AMD EPYC).", "Our DFT code, r²SCAN single point with band energies (10 atoms, 72 k-points, bands at 4 k-points): 19 s on 4 vCPUs (Intel Xeon).", "Our DFT code, r²SCAN DFPT Γ-point phonons, permittivity and Born charges with their ground state (10 atoms, 120 k-points, further k-points of its own for the field's response): 1.9 min on 16 vCPUs (AMD EPYC).", "pydefect, finite-size charge corrections, 28 runs: 2 to 3 s each on 4 vCPUs, summing to 59 s.", "Its runs, timed or not, include those on the perfect crystal, and any on an element, but not those behind its hull of competing phases."]}}